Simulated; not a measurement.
{"formula": "Y2Cu3InGa4", "space_group": "P-4m2", "property": "relaxed structure and formation energy", "method": {"name": "r²SCAN", "program": "dft", "known_error": "On alloys and other crystals with few anions or none in our tests, it missed measured formation enthalpies by 0.05 eV per atom and volumes by 1.5% on average. Its competing phases and elements may have used any of our builds. Put on one zero, their energies agreed within 0.13 meV per atom in nine of ten, but about one magnetic run in fifty ended in another state."}, "notes": ["A learned potential took the relaxation's first steps, and DFT finished it. No distortion of lower symmetry was looked for, except any that an order of spins or orbitals brings, so the crystal may be unstable against one.", "The hull is built from a list of measured and predicted phases of these elements, in the same method. Most of those were relaxed by a learned potential and then loosely by DFT, which in a few left the potential's cell as it was.", "In our tests the cohesive energies of 22 transition metals missed by 0.4 eV per atom on average, and a compound carries its elements' errors in proportion.", "The states at the Fermi level are averaged over about 0.1 eV.", "A label such as Cu1 counts that element's sites, in the structure's order.", "The formation energy is relative to hcp Y (ferromagnetic in r²SCAN, unlike the real metal; the moments lower that metal by about 40 meV per Y atom), fcc Cu, tetragonal In and α-Ga.", "Our list of phases has no other structure of this formula, so none was compared."], "structure": {"cell": {"a": 4.109, "c": 10.603}, "sites": [["Y", "2g", 0, 0.5, 0.2645], ["Cu", "1a", 0, 0, 0], ["Cu", "2g", 0, 0.5, 0.6255], ["In", "1b", 0.5, 0.5, 0], ["Ga", "1c", 0.5, 0.5, 0.5], ["Ga", "1d", 0, 0, 0.5], ["Ga", "2g", 0, 0.5, 0.8446]], "relaxed_in": "r²SCAN", "before_relaxation": {"source": "a calculated one from the Alexandria database", "space_group": "P-4m2", "cell": {"a": 4.147, "c": 10.71}, "sites": [["Y", "2g", 0, 0.5, 0.2642], ["Cu", "1a", 0, 0, 0], ["Cu", "2g", 0, 0.5, 0.6254], ["In", "1b", 0.5, 0.5, 0], ["Ga", "1c", 0.5, 0.5, 0.5], ["Ga", "1d", 0, 0, 0.5], ["Ga", "2g", 0, 0.5, 0.8442]]}}, "values": {"formation_energy_eV_per_atom": -0.489, "energy_above_hull_meV_per_atom": 22, "cohesive_energy_eV_per_atom": 3.86, "band_gap_eV": 0.0, "states_at_fermi_level_per_eV_per_atom": 0.32, "unenhanced_sommerfeld_coefficient_mJ_per_K2_per_mol_of_atoms": 0.75, "density_g_per_cm3": 7.07, "volume_Å3_per_atom": 17.9, "magnetic_order": "none", "dimensions_of_bonding": 3, "is_polar": false, "nearest_neighbours_Å": {"Cu–Ga": 2.32, "In–Ga": 2.63, "Y–Ga": 3.13}, "neighbours": {"Y": "8 Ga (4 at 3.13 and 4 at 3.23 Å), 6 Cu (4 at 3.13 and 2 at 3.48 Å) and 2 In at 3.48 Å", "Cu1": "4 Ga at 2.63 Å, 4 In at 2.91 Å and 4 Y at 3.48 Å [distorted cuboctahedron]", "Cu2": "5 Ga (1 at 2.32 and 4 at 2.45 Å) and 4 Y at 3.13 Å", "In": "4 Ga at 2.63 Å, 4 Cu at 2.91 Å and 4 Y at 3.48 Å [distorted cuboctahedron]", "Ga1 and Ga2": "4 Cu at 2.45 Å, 4 Ga at 2.91 Å and 4 Y at 3.23 Å [distorted cuboctahedron]", "Ga3": "3 Cu (1 at 2.32 and 2 at 2.63 Å), 2 In at 2.63 Å and 4 Y at 3.13 Å"}, "shortest_distances_of_other_pairs_Å": {"Cu–Cu": 3.94}, "lowest_mixture_of_other_formulas": [{"formula": "Y2Cu3Ga5", "space_group": "Ibam", "share_of_atoms": 0.667, "formation_energy_eV_per_atom": -0.536, "structure_is_from": "Alexandria"}, {"formula": "YCu3Ga2", "space_group": "Cmmm", "share_of_atoms": 0.2, "formation_energy_eV_per_atom": -0.417, "structure_is_by_analogy": true}, {"formula": "YIn3", "space_group": "Pm-3m", "share_of_atoms": 0.133, "formation_energy_eV_per_atom": -0.528, "structure_is_from": "the Materials Project"}], "energy_above_that_mixture_meV_per_atom": 22}, "notes_on_the_results": {"notes": ["No lower state came from starting with parallel or opposed spins."]}, "run_times": {"relaxation_and_ground_state": ["The learned potential PET-MAD, first guess at the structure, which DFT may not use (10 atoms): 16 s on 4 vCPUs (AMD EPYC).", "r²SCAN single point, 8 runs (10 atoms): from 11 s (196 k-points, light settings) to 27 s (196 k-points, spin-polarised, light settings) on 4 vCPUs (AMD EPYC), summing to 2.4 min.", "r²SCAN single point, 4 runs (20 atoms, spin-polarised, light settings): from 17 s (98 k-points) to 29 s (108 k-points) on 16 vCPUs (AMD EPYC), summing to 92 s.", "r²SCAN relaxation, 2 runs (10 atoms): 13 s (256 k-points, 5 steps) and 15 s (486 k-points, 4 steps) on 16 vCPUs (AMD EPYC).", "r²SCAN single point with band energies (10 atoms, 256 k-points, bands at 126 k-points): 10 s on 16 vCPUs (AMD EPYC).", "Together these used 45 vCPU-minutes."]}}